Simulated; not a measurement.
{"formula": "YGa2", "space_group": "P6/mmm", "property": "surface energy and work function", "of": {"face": "(1 0 -1 0)", "termination": "Ga, with Y at 1.21 Å beneath it as cut"}, "method": {"name": "r²SCAN on a slab", "program": "dft", "known_error": "In our r²SCAN tests, work functions were 0.2 eV too low on average and up to 0.7 (37 faces of 16 crystals), and five elements' mean surface energies within 21% of measurement; compounds' are untested."}, "notes": ["The surface stress is rough: in our test on one face of a metal, it went from 0.8 to 1.9 N/m with the mesh and the thickness.", "The cut breaks 23.2 Y–Ga (3.18 Å) and 11.6 Ga–Ga (2.41 Å) bonds per nm², for the two new faces together.", "The slab is bare and stoichiometric. A learned potential (PET-OMat) chose its cut and starting positions, from which r²SCAN relaxed it. A reconstruction may have been missed, and no other thickness was tried."], "caution": "The crystal's structure or ground state is in some doubt; see the notes after the results.", "values": {"surface_energy_J_per_m2": 1.62, "work_function_eV": 4.83, "tensile_surface_stress_averaged_over_directions_N_per_m": 2.9, "outer_atoms_move_out_from_slab_middle_A": {"Ga": 0.15}}, "structure": {"cell": {"a": 4.176, "c": 4.135}, "sites": [["Y", "1a", 0, 0, 0], ["Ga", "2d", "1/3", "2/3", 0.5]], "relaxed_in": "r²SCAN", "starting_structure": "a measured one from the Crystallography Open Database", "slab": {"atoms": 12, "thickness_A": 14.5, "surface_cell": {"a": 4.14, "b": 4.18, "gamma": 90.0}}}, "ground_state": {"method": "r²SCAN", "program": "dft", "energy_above_hull_meV_per_atom": 0, "magnetic_order": "none"}, "notes_on_the_results": {"notes": ["Another cut of this face gives 1.5 J/m².", "The remaining notes are on the crystal's structure and ground state.", "Learned potentials relaxed some other structures of this formula and put them higher, and DFT didn't calculate them, so one may still be lower."]}, "run_times": {"this_property": ["The learned potential PET-OMat, first guess at the structure, which DFT may not use (3 atoms): 7 s on 4 vCPUs (Intel Xeon).", "The learned potential PET-OMat, screening and relaxations of candidate slabs, 3 runs (at most 112 atoms): from 40 s (1 face) to 2.2 min (12 faces) on 16 vCPUs, summing to 3.7 min.", "r²SCAN relaxation in a fixed cell (18 atoms, 81 k-points, cell with vacuum, 5 steps): 49 s on 4 vCPUs (AMD EPYC 9R45).", "r²SCAN single point, 2 runs: 23 s (3 atoms, 4,056 k-points) and 56 s (18 atoms, 169 k-points, cell with vacuum) on 4 vCPUs (AMD EPYC 9R45).", "r²SCAN relaxation in a fixed cell, 3 runs (cell with vacuum): from 8 s (12 atoms, 81 k-points, 4 steps) to 20 s (24 atoms, 45 k-points, 5 steps) on 16 vCPUs (AMD EPYC), summing to 37 s.", "r²SCAN single point, 4 runs: from 10 s (3 atoms, 2,704 k-points) to 72 s (6 atoms, 1,638 k-points) on 4 vCPUs (Intel Xeon), summing to 2.5 min.", "r²SCAN single point, 2 runs (cell with vacuum): 9 s (12 atoms, 182 k-points) and 16 s (24 atoms, 91 k-points) on 16 vCPUs (AMD EPYC).", "Together these used 95 vCPU-minutes.", "These runs were for 4 cuts of its faces together."]}}